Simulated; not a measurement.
{"formula": "SrEu(OH)2Br2", "space_group": "Cm", "property": "effective masses", "method": {"name": "r²SCAN without spin–orbit coupling or phonons, as the bare bands' conductivity masses, averaged over each edge's carriers at 300 K", "program": "The DFT code and BoltzTraP2 26.3.1", "known_error": "We have no test on magnets or on bands as narrow as its holes', whose masses depend strongly on the functional, and whose real carriers often hop as small polarons."}, "notes": ["A carrier's mass is the harmonic mean over directions.", "The distance to the next band is the least at one k-point, among the states within 0.1 eV of the edge.", "A density-of-states mass is that of one band with both spins which would hold as many carriers.", "Spin–orbit coupling on its heavy atoms can change the masses markedly.", "The moments are held in their order, which a real crystal may have lost at 300 K. Another order, even of nearly the same energy, can halve or double a heavy mass.", "Values are capped at 50 mₑ. A heavier mass is only rough, and the interpolation's noise can make it far too light.", "r²SCAN puts europium's filled 4f states too high, so the holes here may be theirs where a real crystal's aren't.", "Coordinates of k are in the reciprocal axes of the conventional cell.", "The remaining notes are on the crystal's structure and ground state.", "r²SCAN can make the volume of a compound of divalent Eu 5% too small.", "r²SCAN puts europium's filled 4f states too high, so the real gap may be much wider than r²SCAN's.", "r²SCAN can choose the wrong magnetic order, or give one to a crystal that really has none."], "caution": "Some of these results are doubtful; see the notes after them.", "values": {"electron_mass_mₑ": 0.38, "electron_masses_by_direction_mₑ": {"along b": 0.31, "at 7° from [10−1]": 0.38, "at 20° from [101]": 0.46}, "electron_density_of_states_mass_mₑ": 0.23, "effective_density_of_conduction_states_at_300_K_per_cm3": 2.8e+18, "conduction_bottom_at": "Γ", "distance_to_the_next_conduction_band_of_its_spin_eV": 1.22, "distance_to_the_conduction_bottom_of_the_other_spin_eV": 0.23, "hole_mass_mₑ": "over 50", "hole_masses_by_direction_mₑ": {"along b": 39, "at 4° from a": "over 50", "at 4° from the normal to the ab plane": "over 50"}, "hole_density_of_states_mass_mₑ": 32, "effective_density_of_valence_states_at_300_K_per_cm3": 4.6e+21, "valence_top_at": "near k = (1, 0.35, 0)", "distance_to_the_next_valence_band_of_its_spin_eV": 0.0, "distance_to_the_valence_top_of_the_other_spin_eV": "over 3"}, "structure": {"cell": {"a": 11.56, "b": 4.043, "c": 7.532, "beta": 119.14}, "sites": [["Sr", "2a", 0, 0, 0], ["Eu", "2a", 0.3599, 0, 0.4991], ["O", "2a", 0.375, 0, 0.8338], ["O", "2a", 0.9844, 0, 0.661], ["H", "2a", 0.0605, 0, 0.6405], ["H", "2a", 0.2971, 0, 0.8496], ["Br", "2a", 0.6069, 0, 0.4086], ["Br", "2a", 0.7537, 0, 0.0946]], "relaxed_in": "r²SCAN", "starting_structure": "a calculated one from the Open Quantum Materials Database"}, "ground_state": {"method": "r²SCAN", "program": "dft", "energy_above_hull_meV_per_atom": 9, "magnetic_order": "ferromagnetic", "kind_of_order_is_decided_in_this_method": false}, "notes_on_the_results": {"notes": ["Holes, whose edge lies at a point near k = (1, 0.35, 0): 39.2 mₑ along b, 710 at 4° from a and 2200 at 4° from the normal to the ab plane, with a harmonic mean of 110. Their density-of-states mass, that of one band with both spins which would hold as many carriers as all their valleys do, is 32.1 mₑ. At the edge's own wavevector, the next band of its spin lies 0.06 eV lower. Among the states within 0.1 eV of the edge, that vertical distance falls to zero. The other spin's edge lies about 4.26 eV lower.", "The gap of these bands, 0.64 eV, is well under HSE06's, 2.49, so their edges may be other states than the real ones, or have other shapes.", "The remaining notes are on the crystal's structure and ground state.", "The magnetic order is undecided, since the lowest states are too close to rank with confidence.", "The gap depends on the order: in r²SCAN and on the same k-points, another state, with opposed spins and no net moment, has a gap that is 0.09 eV wider."]}, "run_times": {"this_property": ["r²SCAN single point with band energies, 7 runs (8 atoms, 288 k-points, spin-polarised): from 13 s (bands at 106 k-points) to 36 s (bands at 320 k-points) on 16 vCPUs, summing to 2.4 min.", "BoltzTraP2, band interpolation and Boltzmann transport (8 atoms, 9 bands, 282 irreducible k-points): 40 s on 4 vCPUs (Intel Xeon).", "Together these used 42 vCPU-minutes."]}}